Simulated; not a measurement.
{"formula": "Fe2(TeO3)Cl2", "space_group": "P2_1/m", "property": "Bader charges", "method": {"name": "r²SCAN+U+rVV10 (U = 2.5 eV on Fe), with Bader's analysis of the density", "program": "our DFT code", "known_error": "In our tests on over 100 crystals, our DFT code's and VASP's mean charges of an element differed by 0.01 e in the median, and by about 0.3 e at most, in perchlorates, where our DFT code's match a calculation with all the electrons."}, "notes": ["A Bader charge is not an oxidation state: in a salt it's usually smaller, and in an alloy it also counts how the atoms share the space.", "Our own script averages the atoms' charges, and gives any maximum of the density on a bond between two like atoms of a non-metal or metalloid to those atoms.", "The values leave out spin–orbit coupling.", "The remaining notes are on the crystal's structure and ground state.", "In our tests on oxides, the gap in r²SCAN with a U missed measured ones by 0.5 eV on average, and was about as often too wide as too narrow.", "r²SCAN+U+rVV10 can choose the wrong magnetic order, or give one to a crystal that really has none."], "values": {"mean_charges_e": {"Fe": 1.45, "O": -1.28, "Te": 2.38, "Cl": -0.71}, "mean_basin_volumes_Å3": {"Fe": 10.1, "O": 13.3, "Te": 19.7, "Cl": 27.7}}, "structure": {"cell": {"a": 5.141, "b": 6.732, "c": 8.122, "beta": 105.84}, "sites": [["Fe", "2a", 0, 0, 0], ["Fe", "2e", 0.2677, 0.25, 0.7886], ["O", "2e", 0.2695, 0.25, 0.0784], ["O", "4f", 0.2447, 0.5406, 0.8417], ["Te", "2e", 0.6047, 0.25, 0.2567], ["Cl", "2e", 0.1644, 0.25, 0.4853], ["Cl", "2e", 0.7492, 0.25, 0.7822]], "relaxed_in": "r²SCAN+U+rVV10 (U = 2.5 eV on Fe)", "starting_structure": "a guess, made by putting other elements into another crystal's structure, and relaxing or resizing it with learned potentials"}, "ground_state": {"method": "r²SCAN+U+rVV10", "program": "our DFT code", "energy_above_hull_meV_per_atom": 5, "magnetic_order": "antiferromagnetic"}, "run_times": {"this_property": ["Our DFT code, r²SCAN+U+rVV10 single point with Bader charges (32 atoms, 72 k-points, spin-polarised): 3.4 min on 16 vCPUs (Intel Xeon)."]}}